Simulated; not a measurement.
{"material": "amorphous Al₃₈Hf₃₆La₂₆ oxide", "nominal_atomic_percent": {"Al": 14.18, "Hf": 13.43, "La": 9.7, "O": 62.69}, "how_its_cells_were_made": "The learned potential PET-MAD-S 1.6 cooled 6 melts of about 100 atoms (starting temperature 4300 to 4500 K) at 94 to 99 K/ps, with its pressure corrected to DFT's, to 45% of their starting temperature, and then to 300 K in a few ps. VASP, in r²SCAN+rVV10 without spin, then relaxed each glass's atoms and volume at 0 K. Springs kept the hot anions from pairing. So fast a quench leaves more disorder than a real glass has, and the composition may really crystallise or unmix.", "cell": "Number 1 of 6. One cell's values scatter about the glass's.", "atoms_in_the_cell": {"Al": 14, "Hf": 13, "La": 10, "O": 62}, "structure": {"method": "A learned potential's quench, last relaxed in r²SCAN+rVV10 by our DFT code.", "cubic_cell_side_angstrom": 11.056, "positions_angstrom": {"Al": [[5.79, 6.15, 9.3], [7.04, 9.23, 6.71], [3.84, 6.15, 4.72], [6.31, 7.74, 4.03], [9.8, 8.79, 8.15], [0.17, 7.69, 2.77], [6.97, 9.77, 9.32], [4.65, 3.0, 4.83], [2.43, 5.92, 1.57], [9.3, 0.71, 2.13], [10.12, 9.6, 10.85], [6.39, 5.83, 1.77], [10.99, 3.84, 5.6], [4.08, 1.4, 2.18]], "Hf": [[1.09, 7.04, 9.87], [7.2, 2.78, 2.72], [8.0, 2.26, 10.22], [6.42, 11.03, 3.96], [3.13, 0.5, 5.85], [1.95, 2.54, 10.95], [0.86, 7.25, 6.43], [4.69, 8.11, 0.18], [7.91, 8.4, 1.52], [2.17, 10.03, 0.68], [8.82, 6.31, 10.24], [1.33, 1.97, 3.26], [4.68, 3.96, 10.8]], "La": [[8.22, 1.72, 6.44], [3.61, 8.78, 7.71], [10.42, 4.36, 8.46], [3.07, 4.25, 7.44], [0.46, 0.92, 8.27], [8.64, 5.91, 4.91], [10.9, 10.2, 4.82], [4.58, 0.81, 9.46], [3.03, 8.85, 3.7], [10.22, 4.39, 1.56]], "O": [[9.45, 7.82, 2.82], [0.7, 7.76, 4.46], [3.65, 9.7, 10.22], [2.75, 6.58, 6.08], [5.89, 7.59, 1.91], [4.75, 7.68, 4.81], [9.21, 10.31, 1.15], [0.79, 2.79, 1.49], [7.44, 6.16, 8.85], [1.7, 0.58, 10.57], [0.48, 2.82, 9.69], [8.07, 9.03, 8.13], [9.08, 2.22, 8.56], [8.55, 4.13, 3.19], [0.44, 3.61, 3.99], [7.99, 6.33, 1.07], [7.0, 9.28, 3.27], [7.2, 10.71, 5.78], [5.48, 5.93, 0.06], [4.12, 2.2, 6.31], [6.32, 2.45, 4.55], [2.19, 9.65, 5.77], [4.0, 2.04, 0.55], [3.3, 6.29, 3.05], [6.55, 9.01, 10.87], [5.77, 9.84, 7.92], [3.32, 2.86, 9.41], [4.85, 7.57, 9.2], [1.47, 8.21, 8.23], [10.89, 5.6, 6.07], [7.15, 0.41, 9.7], [1.47, 5.61, 8.51], [3.84, 9.3, 1.61], [10.09, 0.53, 6.44], [2.55, 0.49, 2.17], [3.53, 2.44, 3.54], [2.84, 4.44, 0.65], [0.66, 8.89, 10.89], [10.37, 8.64, 6.51], [7.26, 7.86, 5.6], [4.79, 4.82, 8.89], [0.84, 3.15, 6.94], [5.99, 4.04, 1.69], [4.5, 10.76, 4.59], [2.95, 0.18, 7.81], [1.44, 1.04, 5.06], [1.08, 9.16, 2.34], [0.73, 6.18, 2.05], [6.15, 2.79, 10.04], [10.78, 5.74, 10.67], [8.19, 0.95, 3.49], [2.71, 7.1, 0.21], [9.24, 3.74, 5.97], [10.81, 0.76, 2.95], [4.43, 4.64, 5.28], [6.79, 6.09, 3.58], [10.15, 7.16, 8.77], [10.18, 10.19, 9.2], [8.76, 4.19, 10.46], [9.03, 8.24, 10.87], [5.79, 1.07, 2.33], [8.6, 2.06, 1.17]]}}, "density": {"method": "The volume that VASP's r²SCAN+rVV10 gave after the learned potential's quench.", "known_error": "It was 4% from the measured density (root mean square) in 45 oxide glasses and dense films.", "g_per_cm3": 6.24}, "thermal_conductivity": {"method": "Calculated by the harmonic theory of Allen and Feldman, in r²SCAN+rVV10 without spin, by our plane-wave PAW DFT code. That relaxed the cell's atoms again at its volume, to 0.003 eV/Å, and found its force constants by perturbation theory, at 500 eV and Γ. They were interpolated to 4×4×4 wavevectors, with the long-ranged forces of the Born charges. A mode's diffusivity sums its couplings to the others by the heat flux, and we gave that sum's delta function a Gaussian's standard deviation of 1.1 meV, which is four spacings of the lower half of the modes. The modes have Bose–Einstein statistics, and the structure is frozen at every temperature. Anharmonicity, the long free paths of sound waves, any electrons' heat and a film's interfaces are left out.", "known_error": "It usually reads low, and it failed its check on films. For about 55 bulk oxide glasses at room temperature, it gave a median 0.8 of the measured value, and 0.65 to 1.1 for eight in ten. About a quarter of those were measured as diffusivities, which we multiplied by our own heat capacities. For 19 oxide and nitride films the median was 0.8 too, but that range was 0.5 to 1.6, and it predicted the changes between one laboratory's films no better than assuming none. In–Zn and In–Ga–Zn oxides read 0.45 to 0.75, and no oxide of Hf or Zr could be checked. Other temperatures are nearly unchecked, and the cold values can be much lower still, as Si₃N₄'s was at 100 K.", "at_300_k_w_per_m_k": 0.741, "along_x_y_and_z_at_300_k_w_per_m_k": [0.722, 0.751, 0.75], "by_temperature_w_per_m_k": {"100 K": 0.365, "150 K": 0.506, "200 K": 0.61, "250 K": 0.686, "300 K": 0.741, "400 K": 0.811, "500 K": 0.851, "600 K": 0.874}}, "dielectric_response": {"method": "Perturbation theory in r²SCAN+rVV10 by our DFT code, on a shifted 2×2×2 mesh, with the ions' part from the harmonic modes at Γ. One soft mode can dominate that part in a cell.", "known_error": "These weren't themselves checked against measurements. In 356 oxide cells both constants were a median 2% above those of a method in VASP, whose static constant erred by about 25% against measured oxides. That one was 1.6 to 1.8 times too high for five of nine films with much La or Zr, and only 0.4 to 0.6 of the four highest measured constants, those of Nb₂O₅, SrTa₂O₆, LaLuO₃ and a bismuth borate.", "electronic_dielectric_constant": 3.66, "static_dielectric_constant": 17.1, "mean_born_charges_e": {"Al": 2.81, "Hf": 4.68, "La": 4.07, "O": -2.27}}, "run_times": ["r²SCAN+rVV10 relaxation, perturbation theory with a field and Allen–Feldman sums in our DFT code (99 atoms): 632 s on 16 vCPUs (AMD EPYC)."]}